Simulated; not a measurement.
{"formula": "K3YF6", "space_group": "P2_1/c", "property": "the phonon spectrum, its stability, and the vibrational entropy and zero-point energy", "method": {"name": "harmonic phonons, starting from the crystal as relaxed in r²SCAN", "program": "dft", "settings": {"functional": "PBEsol"}, "run_in": "PBEsol", "as_run": ["The crystal was first relaxed again in that method, from 18.48 to 18.43 Å³ per atom.", "The LO–TO splitting is from Born charges and ε∞ found by perturbation theory with PBEsol."], "by_quantity": ["highest phonon at Γ without LO–TO splitting: PBEsol, harmonic, on the crystal relaxed again in that"], "in_general": "Force constants come from frozen waves, after relaxing the crystal again if the functional is another, and the LO–TO splitting from Born charges. Anharmonicity is left out, so a structure that heat keeps stable can have imaginary modes. Soft modes depend strongly on the cell, and therefore on the functional. Nine in ten simple crystals' entropies lie within 6% of measured ones (76 tests; CRC Handbook; Robie and Hemingway, 1995). The DFT code gives the forces and Born charges. Our own scripts find the force constants and frequencies at the calculated wavevectors. phonopy interpolates between them, and the scripts sum over its modes."}, "notes": ["Dispersion: every mode's frequency in cm⁻¹ along three lines from Γ, in the reciprocal axes of the conventional cell, up to the wave that doubles the primitive cell. A point with * is interpolated. At ζ = 0 the modes have the field of a long wave along that line."], "caution": "Some of these results are doubtful; see the notes after them.", "values": {"has_no_imaginary_phonon_by_PBEsol": null, "lowest_optical_phonon_at_Γ_(negative_if_imaginary)_by_PBEsol_in_cm⁻¹": 35, "highest_phonon_at_Γ_without_the_LO_shift_by_PBEsol_in_cm⁻¹": 459, "lowest_phonon_among_the_waves_that_double_the_cell_(negative_if_imaginary)_by_PBEsol_in_cm⁻¹": -15, "most_imaginary_phonon_(negative_or_0_if_there_is_none)_by_PBEsol_in_cm⁻¹": null, "top_of_the_phonon_spectrum_by_PBEsol_in_cm⁻¹": 463, "mean_phonon_frequency_by_PBEsol_in_cm⁻¹": null, "ratio_of_the_lowest_phonon_gap's_upper_edge_to_its_lower_(1_if_there_is_no_gap)_by_PBEsol": null, "zero-point_energy_by_PBEsol_in_meV_per_atom": null, "vibrational_entropy_at_298_K_by_PBEsol_in_J/(K·mol_of_atoms)": null, "harmonic_heat_capacity_at_298_K_by_PBEsol_in_J/(K·mol_of_atoms)": null}, "structure": {"cell": {"a": 6.291, "b": 6.57, "c": 10.805, "beta": 124.17}, "sites": [["K", "2a", 0, 0, 0], ["K", "4e", 0.2224, 0.0556, 0.7426], ["Y", "2d", 0.5, 0, 0.5], ["F", "4e", 0.1706, 0.1786, 0.4496], ["F", "4e", 0.2507, 0.7328, 0.4225], ["F", "4e", 0.3965, 0.0643, 0.2751]], "relaxed_in": "r²SCAN", "starting_structure": "a calculated one from the Materials Project"}, "notes_on_the_results": {"notes": ["Harmonic phonons with PBEsol, by frozen waves at 8 distinct wavevectors, interpolated by phonopy from a superlattice that is at least 12 Å across. One more wave was calculated, where the interpolation was imaginary. The crystal was first relaxed again in that method, from 18.48 to 18.43 Å³ per atom. The LO–TO splitting is from Born charges and ε∞ found by perturbation theory with PBEsol.", "Structure in PBEsol: {\"group\": \"P2_1/c\", \"cell\": {\"a\": 6.283, \"b\": 6.539, \"c\": 10.858, \"beta\": 124.29}, \"sites\": [[\"K\", \"2a\", 0, 0, 0], [\"K\", \"4e\", 0.2231, 0.0527, 0.7422], [\"Y\", \"2d\", 0.5, 0, 0.5], [\"F\", \"4e\", 0.1715, 0.1794, 0.4497], [\"F\", \"4e\", 0.2499, 0.7333, 0.4221], [\"F\", \"4e\", 0.3967, 0.0645, 0.2767]]} Neighbours: K1 has 6 F (2 at 2.55, 2 at 2.64 and 2 at 2.65 Å) [KF₆ octahedron, angles 83 to 97°]. K2 has 8 F at 2.62 to 3.47 Å [1 more F at 3.86 Å]. Y has 6 F (2 at 2.16 and 4 at 2.17 Å) [YF₆ octahedron]. F1 has 1 Y at 2.16 Å and 4 K (2 at 2.55 to 2.64 and 2 at 3.01 to 3.12 Å). F2 has 1 Y at 2.17 Å and 4 K (3 at 2.64 to 2.83 and 1 at 3.47 Å). F3 has 1 Y at 2.17 Å and 3 K (1 at 2.62, 1 at 2.64 and 1 at 2.67 Å). The shortest K–K distance is 3.64 Å and K–Y 3.73 Å.", "Stability: not settled. The lowest mode is 15i cm⁻¹ at q = (1/2, 0, 0). That is within the calculation's noise of zero. It has 69% of its kinetic energy on F and 31% on K. F moves furthest. Here q is in the reciprocal axes of the conventional cell.", "At Γ the optical modes are at 35, 35, 40, 53, 68, 75, 76, 80, 89, 95, 97, 100, 101, 101, 106, 108, 112, 124, 127, 127, 136, 138, 141 (×2), 147, 149, 153, 155, 158, 165, 167, 172, 184, 186, 189, 194, 205, 213, 213, 214, 216, 220, 223, 235, 235, 356, 366, 366, 368, 370, 374, 389, 391, 394, 407, 456 and 459 cm⁻¹. That is without the field of a longitudinal wave, with which the highest is 463 cm⁻¹. No mode elsewhere is higher.", "On the zone's boundary, where a wave doubles the cell, the lowest mode at each point is 15i cm⁻¹ at q = (1/2, 0, 0), 27 cm⁻¹ at q = (1/2, 1/2, 1/2), 30 cm⁻¹ at q = (0, 1/2, 1/2), 31 cm⁻¹ at q = (0, 0, 1/2), 32 cm⁻¹ at q = (1/2, 0, 1/2), 32 cm⁻¹ at q = (1/2, 1/2, 0) and 33 cm⁻¹ at q = (0, 1/2, 0).", "The following don't count as values, since they need every mode to be real, which is in doubt. With every imaginary mode taken as a real one of the same size, the sums over the zone give a mean frequency of 187 cm⁻¹, a zero-point energy of 34.8 meV per atom, and at 298 K an entropy of 34.1 and a heat capacity of 22.8 J/(K·mol of atoms). The lowest gap in the spectrum runs from 250 to 356 cm⁻¹.", "Along (ζ, 0, 0), ζ = 0: 0 (×3), 35, 37, 40, 53, 68, 75, 76, 80, 90, 95, 97, 100, 101, 101, 108, 112, 116, 124, 127, 134, 137, 138, 141 (×2), 149, 150, 153, 155, 161, 165, 172, 172, 186, 187, 189, 201, 205, 213, 214, 216, 220, 223, 235, 235, 245, 356, 366, 368, 370, 371, 380, 389, 391, 407, 456, 459, 462; ζ = 1/4*: 13, 32, 37, 43, 44, 55, 59, 61, 73, 77, 78, 82, 85, 93, 98, 98, 104, 107, 115, 115, 117, 128, 128, 132, 137, 143, 148, 151, 154, 154, 161, 161, 166, 169, 172, 187, 188, 191, 199, 205, 207, 210 (×2), 210, 230, 235, 244, 246, 358, 363, 368, 371, 373, 376, 377, 396, 422, 454, 458, 461; ζ = 1/2: 15i, 37, 46, 46, 51, 51, 58, 62, 69, 74, 76, 89, 94, 95, 95, 97, 102, 107, 112, 117, 124, 126, 130, 137, 138, 138, 145, 147, 150, 157, 159, 165, 166, 169, 171, 179, 192, 195, 201, 201, 202, 204, 208, 209, 234, 239, 246, 247, 359, 362, 370, 371, 372, 372, 374, 386, 440, 450, 459, 460.", "Along (0, ζ, 0), ζ = 0: 0 (×3), 35, 40, 40, 53, 68, 75, 79, 80, 89, 95, 97, 100, 101, 102, 106, 112, 112, 124, 127 (×2), 136, 141 (×2), 142, 147, 149, 153, 156, 158, 167, 167, 175, 184, 189, 194, 205, 213, 213, 214, 216, 219, 220, 230, 235, 237, 356, 366, 366, 368, 374, 387, 391, 394, 406, 456, 456, 459; ζ = 1/4*: 27, 28, 35, 43, 49, 52, 57, 68, 69, 72, 78, 79, 87, 96, 97, 105, 106, 107, 110, 118, 122, 129 (×2), 131, 137, 138, 144, 145, 153, 155, 162, 164, 168, 172, 173, 182, 190, 190, 204, 204, 210, 211, 215, 217, 222, 231, 237, 241, 357, 360, 369, 372, 378, 380, 385, 399, 414, 450, 458, 459; ζ = 1/2: 33 (×2), 43 (×2), 57 (×2), 63 (×2), 74 (×2), 75 (×2), 86 (×2), 103 (×2), 110 (×2), 114 (×2), 120 (×2), 134 (×2), 143 (×2), 145 (×2), 151 (×2), 160 (×2), 171 (×2), 177 (×2), 189 (×2), 203 (×2), 210 (×2), 210 (×2), 230 (×2), 240 (×2), 358 (×2), 372 (×2), 382 (×2), 385 (×2), 436 (×2), 459 (×2).", "Along (0, 0, ζ), ζ = 0: 0 (×3), 35, 40, 53, 61, 68, 75, 76, 85, 89, 95, 97, 100, 101, 101, 108, 110, 112, 124, 127, 136, 138, 141 (×2), 145, 148, 149, 153, 155, 158, 165, 169, 172, 186, 189, 192, 202, 205, 213, 214, 216, 219, 223, 232, 235, 235, 356, 366, 368, 370, 372, 389, 390, 391, 407, 451, 456, 459; ζ = 1/4*: 17, 20, 36, 36, 38, 42, 54, 68, 70, 82, 84, 90, 94, 95, 103, 103, 106, 111, 114, 115, 123, 123, 133, 135, 139, 141, 142, 146, 148, 152, 160, 161, 165, 167, 175, 186, 187, 190, 202, 212, 213, 213, 215, 221, 221, 231, 232, 235, 357, 363, 368, 372, 373, 379, 390, 392, 419, 447, 457, 459; ζ = 1/2: 31 (×2), 36 (×2), 39 (×2), 60 (×2), 74 (×2), 81 (×2), 100 (×2), 106 (×2), 110 (×2), 117 (×2), 126 (×2), 131 (×2), 135 (×2), 140 (×2), 150 (×2), 164 (×2), 165 (×2), 181 (×2), 189 (×2), 208 (×2), 213 (×2), 219 (×2), 226 (×2), 232 (×2), 359 (×2), 371 (×2), 373 (×2), 390 (×2), 435 (×2), 458 (×2)."], "on_the_method": {"caveats": ["Harmonic phonons with PBEsol, by frozen waves at 8 distinct wavevectors, interpolated by phonopy from a superlattice that is at least 12 Å across. One more wave was calculated, where the interpolation was imaginary.", "Stability: not settled.", "The following don't count as values, since they need every mode to be real, which is in doubt. With every imaginary mode taken as a real one of the same size, the sums over the zone give a mean frequency of 187 cm⁻¹, a zero-point energy of 34.8 meV per atom, and at 298 K an entropy of 34.1 and a heat capacity of 22.8 J/(K·mol of atoms)."]}}, "run_times": {"this_calculation": ["PBEsol single point, 149 runs: from 6 s (20 atoms, 24 k-points) to 23 s (40 atoms, 16 k-points) on 4 vCPUs (AMD EPYC), summing to 44 min.", "PBEsol single point, 16 runs (100 atoms, 8 k-points): 19 to 29 s each on 16 vCPUs (AMD EPYC), summing to 6.2 min.", "PBEsol relaxation (20 atoms, 24 k-points, 4 steps): 9 s on 4 vCPUs (AMD EPYC).", "PBEsol single point with band energies (20 atoms, 24 k-points, bands at 85 k-points): 6 s on 16 vCPUs (AMD EPYC).", "PBEsol single point with band energies (20 atoms, 24 k-points, bands at 34 k-points): 10 s on 4 vCPUs (AMD EPYC).", "PBEsol DFPT permittivity and Born charges with their ground state (20 atoms, 24 k-points, further k-points of its own for the field's response): 8 s on 16 vCPUs (AMD EPYC).", "phonopy, phonon spectrum and thermal properties from given force constants (20 atoms): 6 s on 4 vCPUs (AMD EPYC).", "phonopy, phonon dispersion from given force constants (20 atoms): 2 s on 4 vCPUs (AMD EPYC).", "Together these used 4.7 vCPU-hours."]}}